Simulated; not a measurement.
{"formula": "Li2CoO3", "space_group": "C2/m", "property": "magnetic ground state among collinear orders", "method": {"name": "r²SCAN+U (U = 2.3 eV on Co)", "program": "dft", "known_error": "On oxides and halides with a U in our tests, it told rightly whether a magnet has a net moment or is an antiferromagnet in 158 of 184, missed measured ordered moments by 0.3 μB on average, and gave an order to 10 of 11 that really have none. Its competing phases and elements may have used any of our builds. Put on one zero, their energies agreed within 0.13 meV per atom in nine of ten, but about one magnetic run in fifty ended in another state."}, "notes": ["The moments are spins alone, and a site's is that within a sphere whose radius is about 0.4 of its atom's shortest bond.", "A label such as O2 counts that element's sites, in the structure's order.", "In our tests on oxides, the gap in r²SCAN with a U missed measured ones by 0.5 eV on average, and was about as often too wide as too narrow."], "caution": "Some of these results are doubtful; see the notes after them.", "values": {"magnetic_order": "antiferromagnetic", "kind_of_order_is_decided_in_this_method": true, "net_moment_μB_per_formula_unit": 0.0, "site_moments_μB": {"Co": [0.93, -0.93], "O2": [0.09, -0.09]}, "list_of_orders": [{"order": "spins opposed in all of the Co–Co pairs at 2.78 Å, all at 2.84 Å, none at 4.88 Å, none at 4.92 Å and all at 4.97 Å", "energy_meV_per_magnetic_atom": -4.8}, {"order": "the ground state's order (spins opposed in all of the Co–Co pairs at 2.78 Å, all at 2.84 Å, none at 4.88 Å, all at 4.92 Å and none at 4.97 Å)", "energy_meV_per_magnetic_atom": -4.8}, {"order": "spins opposed in all of the Co–Co pairs at 2.78 Å, none at 2.84 Å, none at 4.88 Å, all at 4.92 Å and none at 4.97 Å", "energy_meV_per_magnetic_atom": -4.4}, {"order": "spins opposed in all of the Co–Co pairs at 2.78 Å, none at 2.84 Å, none at 4.88 Å, none at 4.92 Å and all at 4.97 Å", "energy_meV_per_magnetic_atom": -4.4}, {"order": "parallel spins", "energy_meV_per_magnetic_atom": 0}]}, "structure": {"cell": {"a": 4.884, "b": 8.361, "c": 4.971, "beta": 109.84}, "sites": [["Li", "2a", 0, 0, 0], ["Li", "2d", 0, 0.5, 0.5], ["Li", "4g", 0, 0.3397, 0], ["Co", "4h", 0, 0.1706, 0.5], ["O", "4i", 0.2176, 0, 0.7239], ["O", "8j", 0.2496, 0.1811, 0.2766]], "relaxed_in": "r²SCAN+U (U = 2.3 eV on Co)", "starting_structure": "a calculated one from the Materials Project"}, "ground_state": {"method": "r²SCAN+U", "program": "dft", "energy_above_hull_meV_per_atom": 0}, "notes_on_the_results": {"notes": ["By their coarse meshes of k-points, the list's energies can be several meV off.", "Spins are opposed in all of the Co–Co pairs at 2.78 Å and in all at 2.85 Å. The spins form alternating (110) layers, 1.4 to 2.7 Å apart.", "This is the lowest state found from 18 collinear starts. The list's distances and energies, per Co, are from rougher runs with fewer k-points, on the structure relaxed from parallel spins. With the two compared states relaxed and with the full k-points, this state lies 5.3 meV per Co below parallel spins. The order that is lowest in the list has no final run to set against this one, so the pattern of the opposed spins is in doubt. The list leaves out further states, from −3.1 up.", "The electrons with a U may settle in several states, and this is the lowest that a search found in this cell. A run that starts from free atoms' orbitals, with high parallel spins, ends instead in a metal with moments of 2.5 μB. That lies 146 meV per atom above the lowest state that a search of the orbitals finds, with both on a starting guess that a learned potential had relaxed and DFT hadn't."]}}